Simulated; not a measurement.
{"formula": "Pr2MoB2O9", "space_group": "P-1", "property": "point defect", "of": {"defect": "B vacancy", "site": ["B", "2i", 0.2386, 0.7483, 0.8443]}, "method": {"name": "r²SCAN supercell at one k-point, searched from several starting structures in PBEsol, corrected for its size, and set against HSE06's band edges", "program": "VASP 6.6.1, with our DFT code for the band edges and the permittivity, and pydefect 0.10.1 for the correction"}, "notes": ["Aligned by the mean electrostatic potential, HSE06's valence-band top lies 0.80 eV below r²SCAN's, and its conduction-band bottom 0.35 eV above r²SCAN's, whose gap is 3.58 eV with the supercell's settings. The 4f electrons of Pr are held in the core, so any band edge, level or trapping that they would bring is left out. Unless it is said below, a deep level stays put while those edges move, so its depth changes by that edge's shift.", "The competing phases have Pr only as trivalent, so a real phase with another valence could raise the defect's least cost.", "At a charge of −1 or above, the vacancy's holes can bond the anions around it in many ways. So further starting structures brought those anions together, or moved one towards the empty site. The most promising new structures, if any, were also relaxed in r²SCAN, and count where it finds them clearly lower. A still lower one isn't ruled out. A real Pr ion may take a hole itself, and turn tetravalent, so a state or level that has holes on other atoms may not be real.", "The remaining notes are on the crystal's structure and ground state.", "Pr is calculated as trivalent, with its 4f electrons held in the core, so their moment and levels are left out. Its PAW file is pslibrary's, regenerated with an added f projector that was set by agreement with VASP.", "Pr's filled 4f level can really lie above the anions' bands, and narrow the gap greatly.", "The gap in r²SCAN is usually too narrow, unless a real 4f level lies inside it."], "values": {"host_band_gap_eV": 4.73, "stable_charges": [2, 1, -1, -3], "further_charges_may_be_stable": true, "transition_levels": [{"charges": "+2/+1", "above_valence_band_eV": 0.83, "below_conduction_band_eV": 3.91}, {"charges": "+1/-1", "above_valence_band_eV": 1.79, "below_conduction_band_eV": 2.94}, {"charges": "-1/-3", "above_valence_band_eV": 3.13, "below_conduction_band_eV": 1.61}], "formation_energy_with_fermi_level_at_valence_band_top_eV": {"+3": 1.81, "+2": 1.59, "+1": 2.42, "0": 4.26, "-1": 6.0, "-2": 9.41, "-3": 12.25}, "formation_energy_with_fermi_level_in_mid_gap_eV": 3.63, "growth_for_these_energies": {"favours_the_defect": "most", "chemical_potentials_from_elements_at_0_K_eV": {"B": -4.96}, "in_equilibrium_with": ["O₂ gas at 1000 K and 1 bar", "solid PrBO₃ from the Materials Project", "solid Pr₂Mo₃O₁₂ from the Materials Project"]}, "opposite_growth": {"chemical_potentials_from_elements_at_0_K_eV": {"B": -2.92}, "in_equilibrium_with": ["solid Pr₂B₄O₉ (structure by analogy)", "solid PrBO₃ from the Materials Project", "solid MoO₂ from the Materials Project"], "adds_to_formation_energy_eV": 2.04}, "unpaired_electrons": {"+2": 1, "+1": 0, "-1": 0, "-3": 0}, "capture_of_a_carrier": {"charge_before": -3, "captures": "hole", "zero_phonon_line_eV": 2.84, "relaxation_energy_eV": 0.9, "mean_phonon_energy_meV": 41, "huang_rhys_factor": 21.8, "classical_barrier_to_nonradiative_capture_eV": 1.04, "emission_peak_if_radiative_eV": 1.94, "emission_width_at_300_K_eV": 0.56}}, "structure": {"cell": {"a": 5.311, "b": 7.036, "c": 10.633, "alpha": 74.89, "beta": 76.24, "gamma": 73.38}, "sites": [["Pr", "2i", 0.1304, 0.4204, 0.3145], ["Pr", "2i", 0.3449, 0.2948, 0.9519], ["Mo", "2i", 0.4666, 0.7905, 0.4193], ["B", "2i", 0.0425, 0.9114, 0.1369], ["B", "2i", 0.2386, 0.7483, 0.8443], ["O", "2i", 0.0248, 0.7182, 0.1448], ["O", "2i", 0.0471, 0.6444, 0.8599], ["O", "2i", 0.1904, 0.9569, 0.8151], ["O", "2i", 0.1925, 0.3165, 0.5567], ["O", "2i", 0.2663, 0.9754, 0.0765], ["O", "2i", 0.2677, 0.7093, 0.5697], ["O", "2i", 0.3595, 0.0552, 0.378], ["O", "2i", 0.4211, 0.6729, 0.2993], ["O", "2i", 0.4897, 0.6366, 0.8656]], "relaxed_in": "r²SCAN", "starting_structure": "a measured one from the Crystallography Open Database"}, "ground_state": {"method": "r²SCAN", "program": "our DFT code", "energy_above_hull_meV_per_atom": 0, "magnetic_order_without_4f_moments": "none"}, "notes_on_the_results": {"notes": ["Charges from +3 to −3 were calculated, in a supercell of 84 atoms whose images lie 10.0 Å apart. There, at one mean-value k-point, away from Γ, VASP relaxed 45 defect structures with PBEsol, and then, with r²SCAN, the best at each charge that the defect held. A relaxation stops, often at its first step in the second functional, once it is predicted to gain under 4 meV more in the first or 8 meV in the second, and that gain is counted. One that runs out of steps may have up to 50 meV left. The size correction (after Kumagai and Oba) uses a static permittivity of 9.6 to 11.4 by axis. Of two sites it is on the one that is lowest at a charge of −3, by 1.73 eV in PBEsol. Its other charges were started only there, and on another site its levels may differ.", "The level (+1/−1) takes more than one electron at once, but there the charge 0 lies 0.05 eV higher, so near that a negative U isn't shown. The level (−1/−3) takes more than one electron at once (negative U), and there the charge −2 lies 0.28 eV higher.", "At a charge of −3, one O atom nearby moves 1.1 Å away from the site, and then has 1 B at 1.37 Å, while one other O atom moves 0.7 Å away from the site. At a charge of −1, its 3 nearest O (at first 1.38 Å away) move by up to 0.5 Å outwards and 0.4 Å inwards, and two O have formed a bond of 1.47 Å. At a charge of +1, one O atom nearby moves 1.2 Å, into the empty site, and then has 2 O at 1.43 to 1.47 Å. At a charge of +2, with one unpaired electron and 86% of the atoms' spin on three O, one O atom nearby moves 1.3 Å, into the empty site, and then has 2 O at 1.33 to 1.40 Å.", "At a charge of −3 the defect can capture a hole from the valence-band top, which frees 2.84 eV. The atoms then move, by 3.5 amu^½ Å in mass-weighted distance, and give 0.90 eV to phonons, so the emission peaks at 1.94 eV. Of that relaxation, 0.30 eV is the correction for the cell's size, mostly for the ions' polarisation beyond it. The motion and its forces are only those within the cell. By the forces that set off that motion, the phonons' mean energy is 41 meV, and so the Huang–Rhys factor is 22. That makes the band 0.46 eV wide at half its height in the cold, and 0.56 eV at 300 K. The two states' parabolas cross 1.0 eV up, which is the classical barrier to capture without light. Any error in HSE06's gap passes into these energies. This capture is at the level (−2/−3), 2.84 eV above the valence-band top and 1.89 eV below the conduction-band bottom. That isn't among the levels above, since the state at a charge of −2 misses being stable by 0.28 eV where it comes nearest. In that state, with one unpaired electron and 74% of the atoms' spin on one O, one O atom nearby moves 1.1 Å away from the site, and then has 1 B at 1.37 Å, while one other O atom moves 0.7 Å. Stiff modes rule the phonons' mean energy, so the Huang–Rhys factor is a lower bound. The hole is taken from its band's edge, though by this method it first traps itself in this crystal, by 0.88 eV, which would lower the zero-phonon line by as much. In our tests in GaN, this method's emission peaks were 0.15 to 0.9 eV too low.", "O₂ is taken as no richer than at 1000 K and 1 bar, and all else is at 0 K. With the Fermi level less than 0.65 eV below the conduction-band bottom its energy is below zero, so it would form until it had pushed the Fermi level back.", "The size correction reaches 1.7 eV, so the energy at a charge of −3 is less sure. By this method, the last hole at a charge of +2 is bound hardly more deeply, if at all, than one that traps itself in the perfect crystal, which gains 0.88 eV with its self-interaction avoided. So it may belong or pass to the host, and that charge may not be stable. Only the nearest neighbours are listed, so longer bonds may be left out. In such a compound of Mo, HSE06's gap may be too wide as well as too narrow, and the levels' depths err with it. The edges' error also passes into the formation energies of charged states, and of those with a shallow or localised carrier."], "on_the_method": {"known_error": "This sort of defect wasn't checked systematically, but donors' levels deeper than 0.1 eV were 0.4 eV from measured ones on average, and anion vacancies' 0.6 eV; formation energies were 0.5 eV off for Schottky and Frenkel pairs, nearly all in halides, and a like calculation of neutral oxygen vacancies was 0.8 eV off."}}, "run_times": {"this_property": ["Our DFT code, r²SCAN single point (28 atoms, 24 k-points): 22 s on 4 vCPUs (AMD EPYC).", "Our DFT code, HSE06 single point with band energies (28 atoms, 18 k-points, bands at 5 k-points): 2.9 min on 16 vCPUs (AMD EPYC).", "Our DFT code, r²SCAN single point with band energies (28 atoms, 64 k-points, bands at 4 k-points): 13 s on 16 vCPUs (AMD EPYC).", "Our DFT code, r²SCAN DFPT Γ-point phonons, permittivity and Born charges with their ground state (28 atoms, 24 k-points): 31 min on 16 vCPUs (AMD EPYC).", "pydefect, finite-size charge corrections, 48 runs: 2 to 4 s each on 4 vCPUs, summing to 1.8 min.", "Its runs, timed or not, include those on the perfect crystal, and any on an element, but not those behind its hull of competing phases."]}}